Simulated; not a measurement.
{"formula": "BaHo2ZnO5", "space_group": "Pnma", "property": "the electronic and static permittivities, Born charges and optical vibrations at Γ", "method": {"name": "the dielectric response, starting from the crystal as relaxed in r²SCAN0", "program": "our DFT code", "run_in": "r²SCAN0", "by_quantity": ["birefringence: r²SCAN0, of the electrons alone, at long wavelengths; in size", "refractive index: r²SCAN0, of the electrons alone, at long wavelengths"], "in_general": "Perturbation theory gives the electronic permittivity and, except in most magnets, the Born charges. Where it can't take the ground state's functional, another stands in. Harmonic vibrations give the ions' part. Against measurements, r²SCAN's electronic permittivity was typically 5% off (HSE06's 2%), at worst 31% high or 66% low, and the top frequency 3%. Across 120 crystals, r²SCAN's static permittivity was typically 4% off below 20, and 21% above. Our DFT code gives the electrons' response and force constants. A repeat uses VASP. Our own scripts take slopes where runs give only forces or Berry phases, impose symmetry and sum rules, find the modes, and apply Gonze and Lee's formulas.", "caveats": ["Our DFT code calculated the response to a field and the vibrations at Γ by perturbation theory in r²SCAN0, for the relaxed crystal. The force constants come from a coarser k-mesh than usual, and are corrected by the change that r²SCAN shows between the two. The field's k-mesh was a little too coarse. So the response is corrected by two thirds of the change that r²SCAN shows from that mesh to a converged one, since HSE06's electronic permittivity changed by about that share in our tests.", "Our PAW files hold the 4f electrons of Ho in the core, as those of a trivalent ion, so its 4f moments and levels are left out unless a method treats that shell by name."]}, "structure": {"cell": {"a": 12.215, "b": 5.656, "c": 7.001}, "sites": [["Ba", "4c", 0.1006, 0.25, 0.0772], ["Ho", "4c", 0.2079, 0.25, 0.6207], ["Ho", "4c", 0.4257, 0.25, 0.9001], ["Zn", "4c", 0.3494, 0.25, 0.3094], ["O", "4c", 0.3987, 0.25, 0.5759], ["O", "8d", 0.066, 0.5023, 0.665], ["O", "8d", 0.225, 0.0011, 0.3594]], "relaxed_in": "r²SCAN0", "starting_structure": "a measured one from the Crystallography Open Database"}, "values": {"electronic_permittivity": 3.83, "static_permittivity": 17.2, "refractive_index": 1.957, "birefringence": 0.015, "lowest_optical_vibration_at_Γ_in_cm⁻¹": 56, "highest_vibration_at_Γ_without_the_longitudinal_shift_in_cm⁻¹": 634, "highest_vibration_at_Γ_with_the_longitudinal_shift_in_cm⁻¹": 634}, "notes_on_the_results": {"notes": ["Our DFT code calculated the response to a field and the vibrations at Γ by perturbation theory in r²SCAN0, for the relaxed crystal. The force constants come from a coarser k-mesh than usual, and are corrected by the change that r²SCAN shows between the two. The field's k-mesh was a little too coarse. So the response is corrected by two thirds of the change that r²SCAN shows from that mesh to a converged one, since HSE06's electronic permittivity changed by about that share in our tests. Uncorrected, its mean is 3.79.", "Electronic permittivity ε∞, with the ions held: 3.86 along a, 3.82 along b and 3.80 along c, with a mean of 3.83. Well below the gap and above the vibrations, the mean gives a refractive index of 1.957, and the birefringence is 0.015.", "Born charges in e, as means over directions, with their range over an element's sites: Ba +2.74, Ho +3.67 to +3.76, Zn +2.09, O −2.48 to −2.42.", "Static permittivity, with the ions free and the cell held: 16.4 along a, 18.5 along b and 16.8 along c, with a mean of 17.2. Of the 13.4 that the ions add to the mean, 1.82 comes from the vibration at 307 cm⁻¹ (kinetic energy 79% O and 15% Zn), 1.80 from that at 288 cm⁻¹ (79% O and 12% Ho) and 1.72 from that at 232 cm⁻¹ (90% O). The lowest vibration that adds 0.1 or more is at 75 cm⁻¹ (72% Ba and 24% Ho), and adds 0.14. The polar vibrations' mean frequency, weighted by what each adds and taken over inverse squares, is 172 cm⁻¹.", "Optical vibrations at Γ, without the longitudinal shift, run from 56 to 634 cm⁻¹, and number 105. The lowest one's kinetic energy is 52% Ho, 21% Ba and 18% O, and the highest one's 99% O. With the field that a long polar wave brings, the polar vibrations reach 632 cm⁻¹ at most, so the highest frequency is still the 634 of one that isn't polar."]}, "run_times": {"this_calculation": ["Our DFT code, r²SCAN0 DFPT Γ-point phonons with their ground state (36 atoms, 8 k-points): 1.8 h on 16 vCPUs (AMD EPYC).", "Our DFT code, r²SCAN DFPT Γ-point phonons with their ground state, 2 runs (36 atoms): 8.7 min (8 k-points) and 17 min (24 k-points) on 16 vCPUs (Intel Xeon).", "Our DFT code, r²SCAN0 single point (36 atoms, 6 k-points): 1.8 min on 16 vCPUs (AMD EPYC).", "Our DFT code, r²SCAN0 DFPT permittivity and Born charges with their ground state (36 atoms, 6 k-points): 23 min on 16 vCPUs (AMD EPYC).", "Our DFT code, r²SCAN DFPT permittivity and Born charges with their ground state, 2 runs (36 atoms): 67 s (6 k-points) and 7.3 min (24 k-points, 96-point k-mesh for the field's response in a reduced basis) on 16 vCPUs.", "Together these used 44 vCPU-hours."]}}